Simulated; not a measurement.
{"formula": "Ca4AgGa", "space_group": "C2/c", "property": "electric field gradients and quadrupole couplings", "method": {"name": "r²SCAN", "program": "dft", "known_error": "In our tests on 74 crystals, 83 quadrupole couplings of various elements lay typically 10% from the measured ones, and within 25% four times in five, though small ones can be far off."}, "notes": ["The gradients are for atoms at rest. Vzz is the tensor's principal value of largest size. A coupling is the size of eQVzz/h, for the isotope's tabulated quadrupole moment Q (Stone, IAEA, INDC(NDS)-0833, 2021). A site's number counts its element's sites in the structure's order."], "caution": "Some of these results are doubtful; see the notes after them.", "structure": {"cell": {"a": 9.59, "b": 14.192, "c": 6.796, "beta": 124.26}, "sites": [["Ca", "8f", 0.1301, 0.1846, 0.0957], ["Ca", "8f", 0.1925, 0.4426, 0.2599], ["Ag", "4e", 0, 0.0039, 0.25], ["Ga", "4e", 0, 0.634, 0.25]], "relaxed_in": "r²SCAN", "starting_structure": "a calculated one from the Alexandria database"}, "values": {"sites": {"Ca1": {"Vzz_1e21_V_per_m2": 1.61, "asymmetry": 0.83, "isotope": "43Ca", "quadrupole_coupling_size_MHz": 1.59, "highest_NQR_line_MHz": 0.315}, "Ca2": {"Vzz_1e21_V_per_m2": 2.54, "asymmetry": 0.87, "isotope": "43Ca", "quadrupole_coupling_size_MHz": 2.51, "highest_NQR_line_MHz": 0.493}, "Ag": {"Vzz_1e21_V_per_m2": 7.92, "asymmetry": 0.11}, "Ga": {"Vzz_1e21_V_per_m2": 5.75, "asymmetry": 0.37, "Vzz_axis": "at 61° to its shortest bond (to Ca)", "isotope": "69Ga", "quadrupole_coupling_size_MHz": 23.8, "highest_NQR_line_MHz": 12.1}}}, "ground_state": {"method": "r²SCAN", "program": "dft", "energy_above_hull_meV_per_atom": 51, "magnetic_order": "none"}, "notes_on_the_results": {"notes": ["By Löwdin's projections, Ga's p orbital along the axis of Vzz holds 0.96 electrons, and the two across it 1.08 each on average. These counts move charge from anions to cations, so they compare only between sites with like neighbours, and to about 0.03 electron. In our tests an imbalance of under 0.2 electron followed the gradient poorly.", "At Ca1, Ca2 and Ag, a coarser mesh of k-points may change the gradient by up to a quarter, or by 0.04 × 10²¹ V/m² where it is small.", "Where the asymmetry is near 1, Vzz's sign and axis say little."]}, "run_times": {"this_property": ["r²SCAN single point with electric field gradients, 2 runs (12 atoms): 8 s (240 k-points) and 25 s (504 k-points) on 16 vCPUs.", "r²SCAN single point (12 atoms, 240 k-points): 31 s on 16 vCPUs (Intel Xeon).", "Together these used 17 vCPU-minutes."]}}